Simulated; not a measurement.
{"formula": "Mg2PdSn2", "space_group": "C2/m", "property": "relaxed structure and formation energy", "method": {"name": "r²SCAN", "program": "dft", "known_error": "On alloys and other crystals with few anions or none in our tests, it missed measured formation enthalpies by 0.05 eV per atom and volumes by 1.5% on average. Its competing phases and elements may have used any of our builds. Put on one zero, their energies agreed within 0.13 meV per atom in nine of ten, but about one magnetic run in fifty ended in another state."}, "notes": ["The values with spin–orbit coupling rest on a further run, with no atom moved. All the others leave it out.", "The hull is built from a list of measured and predicted phases of these elements, in the same method. Most of those were relaxed by a learned potential and then loosely by DFT, which in a few left the potential's cell as it was.", "In our tests the cohesive energies of 22 transition metals missed by 0.4 eV per atom on average, and a compound carries its elements' errors in proportion.", "The states at the Fermi level are averaged over about 0.1 eV.", "A label such as Mg1 counts that element's sites, in the structure's order.", "The formation energy is relative to hcp Mg, fcc Pd (ferromagnetic in r²SCAN, unlike the real metal; the moments lower that metal by about 10 meV per Pd atom) and grey Sn.", "r²SCAN puts grey tin, the reference for Sn, about 0.1 eV per atom too far below white tin, the metal (against the real difference in Mehl et al., arXiv:2010.07168). So a metal's formation energy can be about 0.1 eV too high for each Sn atom, as our fit to measured intermetallics also finds, with a wide scatter. That changes its energy above the hull only where elemental Sn is a competing phase."], "caution": "Some of these results are doubtful; see the notes after them.", "values": {"formation_energy_eV_per_atom": -0.337, "energy_above_hull_meV_per_atom": 71, "cohesive_energy_eV_per_atom": 3.15, "band_gap_eV": 0.0, "states_at_fermi_level_per_eV_per_atom": 0.33, "unenhanced_sommerfeld_coefficient_mJ_per_K2_per_mol_of_atoms": 0.77, "density_g_per_cm3": 5.91, "volume_Å3_per_atom": 22.06, "magnetic_order": "none", "formation_energy_with_spin_orbit_eV_per_atom": -0.336, "band_gap_with_spin_orbit_eV": 0.0, "states_at_fermi_level_with_spin_orbit_per_eV_per_atom": 0.33, "dimensions_of_bonding": 3, "is_polar": false, "nearest_neighbours_Å": {"Pd–Sn": 2.7, "Mg–Pd": 2.81, "Mg–Sn": 2.83}, "neighbours": {"Mg1": "3 Pd (1 at 2.81 and 2 at 2.95 Å), 7 Sn at 3.04 to 3.49 Å and 3 Mg (1 at 3.14 and 2 at 3.51 Å)", "Mg2": "6 Sn at 2.83 to 3.46 Å, 2 Pd at 2.85 Å and 3 Mg (1 at 3.14 and 2 at 3.51 Å)", "Pd": "4 Sn (2 at 2.70, 1 at 2.73 and 1 at 2.79 Å) and 5 Mg (1 at 2.81, 2 at 2.85 and 2 at 2.95 Å)", "Sn1": "3 Pd (2 at 2.70 and 1 at 2.79 Å), 3 Sn (1 at 2.95 and 2 at 3.19 Å) and 6 Mg at 3.21 to 3.49 Å", "Sn2": "1 Pd at 2.73 Å, 7 Mg (5 at 2.83 to 3.04 and 2 at 3.46 Å) and 1 Sn at 2.84 Å"}, "lowest_mixture_of_other_formulas": [{"formula": "MgPdSn", "space_group": "F-43m", "share_of_atoms": 0.6, "formation_energy_eV_per_atom": -0.55, "structure_is_from": "OQMD"}, {"formula": "Mg2Sn", "space_group": "Fm-3m", "share_of_atoms": 0.3, "formation_energy_eV_per_atom": -0.26, "structure_is_from": "the Materials Project"}, {"formula": "Sn", "share_of_atoms": 0.1}], "energy_above_that_mixture_meV_per_atom": 71}, "structure": {"cell": {"a": 9.77, "b": 4.196, "c": 11.406, "beta": 109.35}, "sites": [["Mg", "4i", -0.0241, 0, 0.3047], ["Mg", "4i", 0.185, 0, 0.1464], ["Pd", "4i", 0.3071, 0, 0.6828], ["Sn", "4i", 0.3401, 0, 0.449], ["Sn", "4i", 0.4559, 0, 0.1067]], "relaxed_in": "r²SCAN", "before_relaxation": {"source": "a guess, made by putting other elements into a known structure and scaling its cell", "space_group": "C2/m", "cell": {"a": 10.643, "b": 4.356, "c": 10.517, "beta": 117.86}, "sites": [["Mg", "4i", 0.0001, 0, 0.3339], ["Mg", "4i", 0.1865, 0, 0.1098], ["Pd", "4i", 0.2786, 0, 0.6496], ["Sn", "4i", 0.3369, 0, 0.4392], ["Sn", "4i", 0.4873, 0, 0.1282]]}}, "notes_on_the_results": {"notes": ["DFT reaches this structure both by itself and after a learned potential has taken the relaxation's first steps. No distortion of lower symmetry was looked for, except any that an order of spins or orbitals brings, so the crystal may be unstable against one.", "The crystal's relaxation moved far from the starting structure.", "Another structure of this formula, one built by analogy with a form of Li₂PdSn₂, in space group I4_1/amd, lies 51 meV per atom below the crystal. That structure has a formation energy of −0.388 eV per atom and 21.4 Å³ per atom, and is listed with 10 atoms in its primitive cell. On its own mesh of k-points, that structure's gap is zero in r²SCAN.", "The relaxed crystal is itself among the listed phases, one from Alexandria.", "No moments survive from a start with parallel spins."]}, "run_times": {"relaxation_and_ground_state": ["The learned potential PET-MAD, first guess at the structure, which DFT may not use (10 atoms): 13 s on 4 vCPUs (Intel Xeon).", "r²SCAN single point, 3 runs (10 atoms): from 15 s (144 k-points, light settings) to 19 s (60 k-points, spin-polarised) on 4 vCPUs (Intel Xeon), summing to 52 s.", "r²SCAN single point, 2 runs (10 atoms): 12 s (144 k-points, spin-polarised, light settings) and 23 s (432 k-points) on 16 vCPUs (Intel Xeon).", "r²SCAN relaxation, 4 runs (10 atoms): from 10 s (100 k-points, 8 steps) to 37 s (432 k-points, 7 steps) on 16 vCPUs, summing to 86 s.", "r²SCAN single point with band energies (10 atoms, 240 k-points, bands at 294 k-points): 18 s on 16 vCPUs (Intel Xeon).", "r²SCAN single point with density of states (10 atoms, 108 k-points, 864-point k-mesh for the density of states): 21 s on 16 vCPUs (Intel Xeon).", "r²SCAN+SOC single point with density of states (10 atoms, 108 k-points, 864-point k-mesh for the density of states): 68 s on 16 vCPUs (Intel Xeon).", "Together these used 65 vCPU-minutes."]}}